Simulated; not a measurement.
{"formula": "MoCoSi", "space_group": "Pnma", "property": "relaxed structure and formation energy", "method": {"name": "r²SCAN", "program": "dft", "known_error": "On magnetic metals in our tests, it missed measured formation enthalpies by 0.08 eV per atom and volumes by 2% on average. Its competing phases and elements may have used any of our builds. Put on one zero, their energies agreed within 0.13 meV per atom in nine of ten, but about one magnetic run in fifty ended in another state."}, "notes": ["A learned potential took the relaxation's first steps, and DFT finished it. No distortion of lower symmetry was looked for, except any that an order of spins or orbitals brings, so the crystal may be unstable against one.", "The hull is built from a list of measured and predicted phases of these elements, in the same method. Most of those were relaxed by a learned potential and then loosely by DFT, which in a few left the potential's cell as it was.", "In our tests the cohesive energies of 22 transition metals missed by 0.4 eV per atom on average, and a compound carries its elements' errors in proportion.", "The states at the Fermi level are averaged over about 0.1 eV.", "The formation energy is relative to bcc Mo, ferromagnetic fcc Co (lower in r²SCAN than its usual form) and diamond Si.", "r²SCAN puts the magnetic metals Cr, Fe and Co too low in energy beside many of their compounds, so one that has been made can seem unstable, most of all where that element is among its competing phases. In our tests, the formation energies of CoSb, Co₂P, Zr₂Co, HfCo₂, FeGe, FeSi and Cr₃Si lay about 0.1 to 0.2 eV per atom above measured ones, but those of Pt's alloys with Cr or Fe (CrPt₃, FePt, FePt₃ and Fe₃Pt) lay about as far below.", "r²SCAN can give a metal moments that are too large, or that the real one lacks, and can choose the wrong order."], "values": {"formation_energy_eV_per_atom": -0.406, "energy_above_hull_meV_per_atom": 19, "cohesive_energy_eV_per_atom": 5.41, "band_gap_eV": 0.0, "states_at_fermi_level_per_eV_per_atom": 0.52, "unenhanced_sommerfeld_coefficient_mJ_per_K2_per_mol_of_atoms": 1.22, "density_g_per_cm3": 8.13, "volume_Å3_per_atom": 12.45, "magnetic_order": "ferromagnetic", "kind_of_order_is_decided_in_this_method": true, "net_moment_μB_per_formula_unit": 0.89, "dimensions_of_bonding": 3, "is_polar": false, "nearest_neighbours_Å": {"Co–Si": 2.26, "Mo–Si": 2.54}, "neighbours": {"Mo": "5 Si (1 at 2.54, 2 at 2.56 and 2 at 2.60 Å), 6 Co (2 at 2.73, 1 at 2.74 and 3 at 2.81 Å) and 4 Mo (2 at 3.06 and 2 at 3.16 Å)", "Co": "4 Si (3 at 2.26 and 1 at 2.32 Å), 2 Co at 2.65 Å and 6 Mo (2 at 2.73, 1 at 2.74 and 3 at 2.81 Å) [distorted cuboctahedron]", "Si": "4 Co (3 at 2.26 and 1 at 2.32 Å) and 5 Mo (1 at 2.54, 2 at 2.56 and 2 at 2.60 Å)"}, "shortest_distances_of_other_pairs_Å": {"Si–Si": 3.5}, "lowest_mixture_of_other_formulas": [{"formula": "Mo3Si", "space_group": "Pm-3n", "share_of_atoms": 0.444, "formation_energy_eV_per_atom": -0.329, "structure_is_from": "the Materials Project"}, {"formula": "CoSi", "space_group": "P2_13", "share_of_atoms": 0.333, "formation_energy_eV_per_atom": -0.479, "structure_is_from": "the Materials Project"}, {"formula": "Co3Si", "space_group": "Fm-3m", "share_of_atoms": 0.222, "formation_energy_eV_per_atom": -0.24, "structure_is_by_analogy": true}], "energy_above_that_mixture_meV_per_atom": -47}, "structure": {"cell": {"a": 6.003, "b": 3.618, "c": 6.879}, "sites": [["Mo", "4c", 0.022, 0.25, 0.1785], ["Co", "4c", 0.1442, 0.25, 0.563], ["Si", "4c", 0.2726, 0.25, 0.8811]], "relaxed_in": "r²SCAN", "before_relaxation": {"source": "a calculated one from the Open Quantum Materials Database", "space_group": "Pnma", "cell": {"a": 6.018, "b": 3.637, "c": 6.908}, "sites": [["Mo", "4c", 0.0263, 0.25, 0.174], ["Co", "4c", 0.1449, 0.25, 0.5594], ["Si", "4c", 0.2723, 0.25, 0.8772]]}}, "notes_on_the_results": {"notes": ["The crystal lies 19 meV per atom above another structure of this formula, one from our own calculations in space group Cmcm. That structure has a formation energy of −0.425 eV per atom and 12.0 Å³ per atom, and is listed with 12 atoms in its primitive cell. On its own mesh of k-points, that structure's gap is zero in r²SCAN.", "The relaxed crystal is itself among the listed phases, one from OQMD."]}, "run_times": {"relaxation_and_ground_state": ["The learned potential PET-OMat, first guess at the structure, which DFT may not use (12 atoms): 9 s on 4 vCPUs (Intel Xeon).", "r²SCAN single point, 37 runs: from 8 s (12 atoms, 60 k-points, spin-polarised) to 4.7 min (12 atoms, 224 k-points, spin-polarised, light settings) on 4 vCPUs, summing to 35 min.", "r²SCAN single point, 23 runs (spin-polarised, light settings): from 10 s to 48 s (both of those: 12 atoms, 224 k-points) on 16 vCPUs, summing to 10 min.", "r²SCAN single point (24 atoms, 120 k-points, spin-polarised, light settings): 3 s on one H100 GPU.", "r²SCAN relaxation, 3 runs (12 atoms, 240 k-points): from 37 s (7 steps) to 77 s (spin-polarised, 7 steps) on 4 vCPUs, summing to 2.6 min.", "r²SCAN relaxation, 2 runs (24 atoms, spin-polarised): 51 s (300 k-points, 2 steps) and 2.0 min (128 k-points, 7 steps) on 16 vCPUs (Intel Xeon).", "r²SCAN relaxation, 2 runs (spin-polarised): 6 s (24 atoms, 128 k-points, 5 steps) and 7 s (12 atoms, 240 k-points, 7 steps) on one H100 GPU.", "r²SCAN relaxation (12 atoms, 240 k-points, spin-polarised, 7 steps): 32 min on 4 vCPUs (Intel Xeon).", "r²SCAN single point with band energies (12 atoms, 600 k-points, bands at 256 k-points, spin-polarised): 4 s on one H100 GPU.", "Together these used 8.0 vCPU-hours and 20 s of an H100."]}}